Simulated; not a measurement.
{"formula": "Rb2C3O3N3H", "space_group": "Cmcm", "property": "relaxed structure and formation energy", "method": {"name": "r²SCAN", "program": "dft", "known_error": "On compounds other than oxides and halides in our tests, it missed measured formation enthalpies by 0.06 eV per atom and volumes by 1.6% on average. Its competing phases and elements may have used any of our builds. Put on one zero, their energies agreed within 0.13 meV per atom in nine of ten, but about one magnetic run in fifty ended in another state."}, "notes": ["A learned potential took the relaxation's first steps, and DFT finished it. No distortion of lower symmetry was looked for, except any that an order of spins or orbitals brings, so the crystal may be unstable against one.", "The hull is built from a list of measured and predicted phases of these elements, in the same method. Most of those were relaxed by a learned potential and then loosely by DFT, which in a few left the potential's cell as it was.", "A label such as C1 counts that element's sites, in the structure's order.", "The formation energy is relative to bcc Rb, graphite, O₂ molecules, N₂ molecules and H₂ molecules.", "Our list of phases has no other structure of this formula, so none was compared.", "The gap in r²SCAN is typically 20 to 30% too narrow, by our tests."], "values": {"formation_energy_eV_per_atom": -1.019, "energy_above_hull_meV_per_atom": 0, "cohesive_energy_eV_per_atom": 5.15, "band_gap_eV": 5.07, "gap_is_direct": false, "least_direct_gap_eV": 5.08, "density_g_per_cm3": 3.01, "volume_Å3_per_atom": 13.7, "magnetic_order": "none", "dimensions_of_bonding": 3, "is_polar": false, "nearest_neighbours_Å": {"N–H": 1.02, "C–O": 1.26, "C–N": 1.34, "Rb–O": 2.94}, "neighbours": {"Rb": "6 O (2 at 2.94, 2 at 3.00 and 2 at 3.02 Å) and 2 N at 3.16 Å [4 more N at 3.78 to 3.85 Å]", "C1 and C2": "1 O at 1.26 to 1.27 Å and 2 N at 1.34 to 1.38 Å", "O1 and O2": "1 C at 1.26 to 1.27 Å and 4 Rb at 2.94 to 3.02 Å", "N1": "1 H at 1.02 Å and 2 C at 1.38 Å (C–N–C 123°)", "N2": "2 C at 1.34 and 1.37 Å (118° apart) and 2 Rb at 3.16 Å", "H": "1 N at 1.02 Å, facing 1 O at 1.80 Å (N–H···O 180°)"}, "shortest_distances_of_other_pairs_Å": {"Rb–C": 3.43, "Rb–Rb": 3.64}, "lowest_mixture_of_other_formulas": [{"formula": "Rb2CO3", "space_group": "P2_1/c", "share_of_atoms": 0.5, "formation_energy_eV_per_atom": -1.885, "structure_is_from": "the Materials Project"}, {"formula": "C3H6N6", "space_group": "P2_1/c", "share_of_atoms": 0.208, "formation_energy_eV_per_atom": -0.2}, {"formula": "N2", "space_group": "Pa-3", "share_of_atoms": 0.167, "formation_energy_eV_per_atom": -0.016, "structure_is_from": "the Materials Project"}, {"formula": "C", "share_of_atoms": 0.125}], "energy_above_that_mixture_meV_per_atom": -33}, "measured": ["Measured: optical gap 4.96 eV (UV absorption cut-off edge)."], "structure": {"cell": {"a": 13.459, "b": 6.716, "c": 7.272}, "sites": [["Rb", "8e", 0.1768, 0, 0], ["C", "4c", 0, 0.2488, 0.25], ["C", "8g", 0.0901, 0.5421, 0.25], ["O", "4c", 0, 0.0594, 0.25], ["O", "8g", 0.1679, 0.6456, 0.25], ["N", "4c", 0, 0.6402, 0.25], ["N", "8g", 0.0901, 0.3427, 0.25], ["H", "4c", 0, 0.792, 0.25]], "relaxed_in": "r²SCAN", "before_relaxation": {"source": "a calculated one from the Open Quantum Materials Database", "space_group": "Cmcm", "cell": {"a": 13.415, "b": 6.67, "c": 7.086}, "sites": [["Rb", "8e", 0.1773, 0, 0], ["C", "4c", 0, 0.2442, 0.25], ["C", "8g", 0.0905, 0.5397, 0.25], ["O", "4c", 0, 0.0514, 0.25], ["O", "8g", 0.1693, 0.645, 0.25], ["N", "4c", 0, 0.6389, 0.25], ["N", "8g", 0.0908, 0.338, 0.25], ["H", "4c", 0, 0.7936, 0.25]]}}, "notes_on_the_results": {"notes": ["Through its 1 O and 2 N, each C shares corners with 2 C (C–N–C 118 to 123°). That count leaves out Rb.", "No moments survive from a start with parallel spins.", "The band gap is indirect, from a point near k = (1, 0.25, 0) to the zone-boundary point k = (0.5, 0.5, 0). The least direct gap lies at a point near k = (0.02, 0.54, 0.06). Here k is in the reciprocal axes of the conventional cell."]}, "run_times": {"relaxation_and_ground_state": ["The learned potential PET-MAD, first guess at the structure, which DFT may not use (24 atoms): 22 s on 4 vCPUs (Intel Xeon).", "r²SCAN single point (24 atoms, 36 k-points, spin-polarised): 24 s on 4 vCPUs (Intel Xeon).", "r²SCAN single point (24 atoms, 135 k-points): 15 s on 16 vCPUs (Intel Xeon).", "r²SCAN relaxation (24 atoms, 36 k-points, 5 steps): 8 s on 16 vCPUs (AMD EPYC).", "r²SCAN single point with band energies, 2 runs (24 atoms, 36 k-points): 8 s (bands at 30 k-points) and 10 s (bands at 53 k-points) on 16 vCPUs (AMD EPYC).", "r²SCAN single point with band energies (24 atoms, 36 k-points, bands at 11 k-points): 17 s on 4 vCPUs (Intel Xeon).", "Together these used 15 vCPU-minutes."]}}